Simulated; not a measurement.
{"formula": "Pb0.733Ag0.267Te", "space_group": "Fm-3m", "property": "random alloy", "of": {"alloy": "Pb1-xAgxTe", "x": 0.267}, "method": {"name": "r²SCAN+rVV10 on a special quasirandom cell of 60 atoms, at 0 K and without the entropy of mixing", "program": "The DFT code, and icet 4.0 for the arrangement", "known_error": "We have no test on such alloys, and in our tests on eight alloys of two metals, the mixing energy missed the measured or fitted one by 17 meV per atom on average, and by 48 in Cu–Au."}, "notes": ["Pb and Ag differ by an odd number of valence electrons. The cell has no spin and no defect to compensate that, where a real alloy may trap or compensate its carriers.", "The distances are means over each shared site's 6 nearest atoms.", "The formation energy is relative to fcc Ag, fcc Pb and trigonal Te."], "caution": "Some of these results are doubtful; see the notes after them.", "structure": {"cell": {"a": 6.307}, "sites": [[{"Pb": 0.733, "Ag": 0.267}, "4a", 0, 0, 0], ["Te", "4b", 0.5, 0.5, 0.5]], "relaxed_in": "r²SCAN+rVV10", "starting_structure": "one between the relaxed PbTe and AgTe, both begun in the structure of PbTe, which is a measured one from the Crystallography Open Database"}, "values": {"mixing_energy_meV_per_atom": 55.4, "interaction_parameter_eV_per_shared_site": 0.567, "formation_energy_eV_per_atom": -0.31, "density_g_per_cm3": 8.16, "volume_Å3_per_atom": 31.36, "volume_above_vegards_law_percent": 0.2, "mean_nearest_neighbour_distances_Å": {"Pb–Te": 3.2, "Ag–Te": 3.05}}, "ground_state": {"method": "r²SCAN+rVV10", "program": "dft", "energy_above_hull_meV_per_atom": 65}, "notes_on_the_results": {"notes": ["The cell has no gap in r²SCAN+rVV10, so HSE06 wasn't run.", "By a learned potential, AgTe would distort in this structure and gain 29 meV per atom. Its energy and volume leave that out, while the alloy's cell was free to distort, so the mixing energy may be too low, and the departure from Vegard's law may be the distortion's.", "Among measured and predicted phases the hull is of PbTe (Fm-3m), Ag2Te (P2_1/c) and Te, and lies 10 meV per atom below the end members in this structure, from which the mixing energy is taken.", "The mixing energy takes the end members on the cell's own k-points, and would be 55.5 meV per atom with them on their usual meshes. In our tests on small cells of metals, the k-points left errors of up to 4 meV per atom in the mixing energy.", "Neither end member was found to have moments, and the cell was calculated without spin. Another cell, which was started with parallel spins on Ag, gave a mixing energy of 55.4 meV per atom, at x = 0.267.", "The structure is the supercell's average, in PbTe's symmetry, and the atoms lie up to 0.49 Å from its sites. A learned potential took the relaxation's first steps, and DFT finished it."]}, "run_times": {"this_property": ["r²SCAN+rVV10 single point, 3 runs (2 atoms): from 5 s (5×5×5 k-mesh, spin-polarised) to 10 s (8×8×8 k-mesh) on 4 vCPUs (Intel Xeon), summing to 20 s.", "r²SCAN+rVV10 relaxation (2 atoms, 5×5×5 k-mesh, 5 steps): 11 s on 4 vCPUs (Intel Xeon).", "r²SCAN+rVV10 single point with band energies, 2 runs (2 atoms, 5×5×5 k-mesh): 6 s (bands at 13 k-points) and 7 s (bands at 47 k-points) on 4 vCPUs (Intel Xeon).", "r²SCAN+rVV10+SOC single point with band energies, 2 runs (2 atoms, 5×5×5 k-mesh): 5 s (with a search for the band edges over many further k-points) and 10 s (bands at 9 k-points) on 4 vCPUs (Intel Xeon).", "The learned potential PET-MAD, first guess at the structure, which DFT may not use (2 atoms): 10 s on 4 vCPUs (AMD EPYC).", "r²SCAN+rVV10 single point, 6 runs (2 atoms): from 4 s (10×10×10 k-mesh, light settings) to 54 s (1,800 k-points) on 4 vCPUs (Intel Xeon), summing to 89 s.", "r²SCAN+rVV10 single point, 3 runs: from 13 s (2 atoms, 1,800 k-points) to 12 min (60 atoms, 60 k-points) on 16 vCPUs, summing to 18 min.", "r²SCAN+rVV10 relaxation, 5 runs (2 atoms): from 7 s (9×9×9 k-mesh, spin-polarised, 2 steps) to 15 s (8×8×8 k-mesh, spin-polarised, 6 steps) on 4 vCPUs (Intel Xeon), summing to 50 s.", "r²SCAN+rVV10 relaxation, 3 runs (60 atoms, 3×3×3 k-mesh, 7 steps): from 5.8 min to 31 min (spin-polarised) on 16 vCPUs (Intel Xeon), summing to 47 min.", "r²SCAN+rVV10 single point with band energies (2 atoms, 1,024 k-points, bands at 145 k-points): 9 s on 4 vCPUs (Intel Xeon).", "The learned potential PET-OMat, relaxations of the shaken end members, with the choice of their supercell (60 atoms): 70 s on 4 vCPUs (Intel Xeon).", "icet and the learned potential PET-OMat, search for a special quasirandom structure, and its relaxation to start DFT from (60 atoms): 38 s on 4 vCPUs (AMD EPYC).", "Together these used 18 vCPU-hours.", "Of these, the runs added for a random alloy's supercell (methods run: r²SCAN+rVV10, a learned potential) used 18 vCPU-hours.", "A calculation may also rest on runs that weren't added for it.", "Its runs, timed or not, include those on its pure end members."]}}